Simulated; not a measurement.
{"formula": "HfSn2", "space_group": "P6_222", "property": "phonon-limited electrical resistivity", "method": {"name": "Harmonic phonons and their coupling to the electrons by linear response in r²SCAN, without spin–orbit coupling, and then the Boltzmann equation, whose result our own script scales to the converged plasma energy", "program": "dft", "known_error": "In our tests it gave 0.35 to 1.6 times the measured resistivities of 37 compounds, and typically 0.85 times."}, "notes": ["The mesh of phonons stands for a supercell 11 Å wide. The electrons' smearing of 0.4 eV, with which the phonons were calculated, can hide a weak charge-density wave. For the sums over the Fermi surface, the phonons and their coupling were interpolated onto a much denser mesh.", "The resistivity that is given without an axis is the inverse of the conductivity's mean over directions, the mean free path is a mean too, and the plasma energy a root mean square.", "In our tests on 20 superconductors, λ in r²SCAN was typically 1.5 times the value inferred from experiment."], "caution": "Some of these results are doubtful; see the notes after them.", "values": {"resistivity_300K_microohm_cm": 19, "resistivity_by_axis_300K_microohm_cm": {"a": 19, "c": 21}, "resistivity_rise_300K_percent_per_K": 0.35, "resistivity_77K_microohm_cm": 3.7, "resistivity_of_8nm_wire_along_best_of_three_axes_300K_microohm_cm": 36, "current_weighted_mean_free_path_300K_nm": 9.0, "drude_lifetime_300K_fs": 11, "electronic_thermal_conductivity_by_wiedemann_franz_300K_W_per_m_K": 38, "plasma_energy_eV": 4.7, "plasma_energy_by_axis_eV": {"a": 4.8, "c": 4.4}, "root_mean_square_fermi_speed_1e6_m_per_s": 0.7, "states_of_both_spins_at_fermi_level_per_eV_per_atom": 0.38, "electron_phonon_coupling_lambda": 0.36, "transport_electron_phonon_coupling": 0.36, "phonon_energy_below_which_half_of_the_transport_coupling_lies_meV": 12, "phonon_energy_below_which_half_of_the_resistivity_at_77K_lies_meV": 11}, "structure": {"cell": {"a": 5.505, "c": 7.637}, "sites": [["Hf", "3c", 0.5, 0, 0], ["Sn", "6i", 0.1673, 0.3346, 0]], "relaxed_in": "r²SCAN", "starting_structure": "a calculated one from the Materials Project"}, "ground_state": {"method": "r²SCAN", "program": "dft", "energy_above_hull_meV_per_atom": 0, "magnetic_order": "none"}, "notes_on_the_results": {"notes": ["In μΩ cm, the resistivity is 1207 times the transport coupling, λ_tr, over the square of the plasma energy in eV, times 0.98 for how fully 300 K excites the phonons, and times 1.00 for the rest: the current favours the states that scatter least, and the bands change within kT of the Fermi level. The rise with temperature and the value at 77 K are by Ziman's formula, which at 77 K lay 10 to 80% above the full Boltzmann equation in our tests.", "The wire is a square one along a, the best of three directions at right angles, whose walls scatter every electron diffusely. Wires in other directions may differ: in our two tests on cubic metals, they gave up to 7% more in NiAl, and about twice as much in ReO₃.", "The mean free path isn't scaled to the converged plasma energy, and its convergence with the mesh for the Fermi surface wasn't checked. With an eighth of the points on the mesh for the Fermi surface, the resistivity comes out 3% higher, and changes by up to 3% along single directions, and the wire's differs by 2%. The full mesh's density of states is within 3% of the converged one. The phonons' own mesh wasn't refined."]}, "run_times": {"this_property": ["r²SCAN single point, 2 runs (9 atoms): 7 s (48 k-points) and 26 s (567 k-points) on 4 vCPUs (AMD EPYC).", "r²SCAN relaxation, 2 runs (9 atoms, 4 steps): 22 s (245 k-points) and 71 s (567 k-points) on 4 vCPUs.", "r²SCAN DFPT electron–phonon coupling with its ground state, Boltzmann resistivity and Eliashberg equations (9 atoms, 6×6×6 k-mesh, 2×2×2 q-mesh, 16×16×16 fine k- and q-mesh): 69 min on 60 vCPUs (Intel Xeon).", "Together these used 69 vCPU-hours."]}}